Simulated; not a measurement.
{"formula": "Ca3InP3", "space_group": "Pnma", "property": "doping limits", "method": {"name": "r²SCAN supercells of the charged native defects, at one k-point, corrected for their size, and set against HSE06's band edges", "program": "VASP 6.6.1, with our DFT code for the band edges and the permittivity, and pydefect 0.10.1 for the correction", "known_error": "Where two crystals' limits differed by 0.75 eV or more, the one with the lower value had reached the higher measured carrier density in 26 of 26 p-type pairs, mostly against three oxides, and 36 of 47 n-type ones, and in wide gaps the limits can be too hopeful by 0.7 eV or more."}, "notes": ["The limits are from vacancies of Ca, In and P; interstitial Ca, In and P; the antisites P on Ca, P on In, Ca on P, In on Ca, Ca on In and In on P. Net charges are in brackets, with any spin. With its electrons paired, each is taken at its usual charges, or, if it has none, at growing charges of both signs, up to one that is too great for it, and beyond 4 only as far as its ions' full charges lead. Unpaired electrons are tried where one of those states has a level for them. A listed state needn't be the defect's stable one anywhere in the gap, and at a high charge may include carriers that the host traps beside it. The supercell has 84 atoms, and its images lie 12.1 Å apart. There, at one mean-value k-point, away from Γ, VASP relaxed 139 defect structures with PBEsol, and then, with r²SCAN, each defect's best at each charge that it held. A relaxation stops, often at its first step in the second functional, once it is predicted to gain under 4 meV more in the first or 8 meV in the second, and that gain is counted. One that runs out of steps may have up to 50 meV left. The size correction (after Kumagai and Oba) uses a static permittivity of 16 to 22 by axis.", "A limit is the Fermi level at which the first of these native defects costs nothing, and says nothing of whether a dopant dissolves or is shallow.", "The remaining notes are on the crystal's structure and ground state.", "The gap in r²SCAN is typically 20 to 30% too narrow, by our tests."], "values": {"host_band_gap_eV": 1.68, "p_type_limit_above_valence_band_eV": -0.02, "n_type_limit_below_conduction_band_eV": 0.08, "growth_for_these_limits": "the best for each doping"}, "structure": {"cell": {"a": 12.064, "b": 4.145, "c": 13.512}, "sites": [["Ca", "4c", 0.0665, 0.25, 0.1016], ["Ca", "4c", 0.2698, 0.25, 0.2896], ["Ca", "4c", 0.3471, 0.25, 0.0053], ["In", "4c", 0.0508, 0.25, 0.7], ["P", "4c", 0.0511, 0.25, 0.367], ["P", "4c", 0.1028, 0.25, 0.8865], ["P", "4c", 0.2526, 0.25, 0.6287]], "relaxed_in": "r²SCAN", "starting_structure": "a calculated one from the Materials Project"}, "ground_state": {"method": "r²SCAN", "program": "our DFT code", "energy_above_hull_meV_per_atom": 0, "magnetic_order": "none"}, "notes_on_the_results": {"notes": ["Aligned by the mean electrostatic potential, HSE06's valence-band top lies 0.25 eV below r²SCAN's, and its conduction-band bottom 0.11 eV above r²SCAN's, whose gap is 1.31 eV with the supercell's settings. The chemical potentials are bounded by the crystal's competing phases, calculated in our DFT code with r²SCAN at 0 K. Any lower form of its own formula is ignored.", "p-type limit: −0.02 eV, counted from the valence-band top into the gap, and so inside the band. Only with the Fermi level there would interstitial In (3+) cost nothing. By HSE06's edges that is too near the edge to tell whether p-type doping is hindered. This is in the growth that favours p-type doping most, with chemical potentials, counted from the elements at 0 K, of −2.02 eV for Ca, −0.45 eV for In and −0.55 eV for P, in equilibrium with solid Ca₃In₂P₄ (structure by analogy) and solid CaP from the Materials Project.", "In that growth, with the Fermi level at the valence-band top, the formation energies, in the order in which the donors would pin it, are 0.05 eV for interstitial In (3+), 0.53 eV for interstitial P (3+), 0.56 eV for the P vacancy (3+), 0.24 eV for In on Ca (+), 0.60 eV for P on In (2+), 0.77 eV for interstitial P (2+, spin 1/2), 0.96 eV for the P vacancy (2+, spin 1/2), 1.07 eV for interstitial In (2+, spin 1/2), 1.17 eV for interstitial Ca (2+), 2.04 eV for Ca on P (3+), 0.74 eV for the P vacancy (+), 1.03 eV for interstitial P (+), 1.29 eV for P on In (+, spin 1/2), 3.06 eV for Ca on P (2+, spin 1/2), 1.64 eV for P on Ca (+), 2.08 eV for interstitial In (+), 2.92 eV for interstitial Ca (+, spin 1/2) and 4.08 eV for Ca on P (+). Where a defect costs more at a greater charge, by these energies it never takes that charge with the Fermi level in the gap. Interstitial In (3+) has 4 P at 2.48 to 2.80 Å and 1 Ca at 3.00 Å.", "n-type limit: 0.08 eV, counted from the conduction-band bottom into the gap. With the Fermi level there, the In vacancy (3−) and Ca on In (−) cost nothing. By HSE06's edges that is too near the edge to tell whether n-type doping is hindered. This is in the growth that favours n-type doping most, with chemical potentials, counted from the elements at 0 K, of −1.74 eV for Ca, −0.15 eV for In and −0.93 eV for P, in equilibrium with solid CaIn₂P₂ from the Materials Project.", "In that growth, with the Fermi level at the conduction-band bottom, the formation energies, in the order in which the acceptors would pin it, are −0.25 eV for the In vacancy (3−), −0.08 eV for Ca on In (−), 0.13 eV for the Ca vacancy (2−), 1.51 eV for the P vacancy (3−), 2.07 eV for the P vacancy (4−, spin 1/2), 1.06 eV for the In vacancy (2−, spin 1/2), 1.09 eV for the P vacancy (2−, spin 1/2), 1.11 eV for In on P (2−), 1.92 eV for P on Ca (3−), 0.69 eV for In on Ca (−), 3.59 eV for P on Ca (5−), 2.46 eV for interstitial P (3−), 3.40 eV for P on Ca (4−, spin 1/2), 0.91 eV for the P vacancy (−), 2.11 eV for interstitial P (2−, spin 1/2), 2.21 eV for P on Ca (2−, spin 1/2), 1.32 eV for In on P (−, spin 1/2), 4.21 eV for Ca on P (3−), 1.61 eV for the Ca vacancy (−, spin 1/2), 1.73 eV for interstitial P (−), 2.10 eV for P on Ca (−), 4.73 eV for Ca on P (2−, spin 1/2) and 4.71 eV for Ca on P (−). Where a defect costs more at a greater charge, by these energies it never takes that charge with the Fermi level in the gap. Around the In vacancy (3−), its 4 nearest P (at first 2.57 to 2.62 Å away) move by up to 0.3 Å outwards.", "P on Ca (3+), P on Ca (2+), Ca on P (5+) and Ca on P (4+) are left out, since each doesn't hold that charge here, and takes electrons from the valence band or from distant atoms. Ca on P (4−) is left out, since it doesn't hold that charge here, and gives electrons to the conduction band or to distant atoms. Whether a defect holds a charge was tested only in PBEsol or r²SCAN, so a state that is left out might be held with the Fermi level between r²SCAN's band edge and HSE06's. Both limits lie beyond r²SCAN's own band edges, so such a state could pin the Fermi level sooner. A hole or an electron in a wide orbital that is made of a band's own states is taken to move with that band's edge from r²SCAN to HSE06. The formation energies above include that change, which is 0.11 eV for interstitial Ca (+, spin 1/2), 0.25 eV for the Ca vacancy (−, spin 1/2) and 0.25 eV for the In vacancy (2−, spin 1/2)."]}, "run_times": {"this_property": ["Our DFT code, r²SCAN single point (28 atoms, 20 k-points): 23 s on 4 vCPUs (Intel Xeon 6975P-C).", "Our DFT code, HSE06 single point with band energies (28 atoms, 12 k-points, bands at 1 k-point): 2.0 min on 32 vCPUs (Intel Xeon).", "Our DFT code, r²SCAN single point with band energies (28 atoms, 32 k-points, bands at 4 k-points): 13 s on 16 vCPUs (Intel Xeon).", "Our DFT code, r²SCAN DFPT Γ-point phonons, permittivity and Born charges with their ground state (28 atoms, 40 k-points, 176-point k-mesh for the density and further k-points of its own for the field's response): 7.5 min on 16 vCPUs (AMD EPYC).", "pydefect, finite-size charge corrections, 182 runs: 1 to 4 s each on 4 vCPUs, summing to 7.0 min.", "Its runs, timed or not, include those on the perfect crystal, and any on an element, but not those behind its hull of competing phases."]}}